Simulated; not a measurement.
{"material": "amorphous B₃₇N₂₅Si₂₂H₁₆ at 2.419 g/cm³", "family": "covalent amorphous films", "design": {"base": "B", "second": "H", "second_percent": 16, "third": "N", "third_percent": 25, "fourth": "Si", "fourth_percent": 22, "packing": 92}, "nominal_atomic_percent": {"B": 37.0, "H": 16.0, "N": 25.0, "Si": 22.0}, "method": "Learned potentials (NEPs) cooled 6 melts of about 114 atoms (starting temperature 3200 to 3700 K) at 6.9 to 32 K/ps, at the design's density. Of several coolings of each, the amorphous one of lowest energy was annealed by the learned potential PET-MAD. The amorphous ones were 4 from NEP89. r²SCAN+rVV10 then relaxed each glass's atoms at 0 K. Springs hindered gas molecules from forming while it was hot, and where there is Si they also hinder any O from bonding to C or H. The density is an input. So fast a quench leaves far more dangling bonds than a real film has, and the composition may really crystallise or unmix. VASP then calculated the cells in r²SCAN+rVV10 at one k-point, without spin. A cell counts as relaxed if no force is over 0.15 eV/Å. A learned potential proposes how the ions follow a strain or a field, and directions in which it slides are pinned. That can leave one cell's modulus a fifth too high. The moduli are Voigt's averages, an upper bound. Neighbours are counted within 0.4 Å of the sum of their covalent radii but not across four-membered rings, and their means are over the atoms other than hydrogen. The mean bond length averages each kind of bond's median, and leaves out bonds to hydrogen. The formation energy is from the elements' crystals and molecules, whose runs had their own cutoff and k-meshes, with no correction. The electrons' responses are plain r²SCAN's. The spectrum is of independent electrons on a finer mesh, with the empty bands raised by HSE06's shift. The index is at 633 nm, from ε∞ in a finite field, with that spectrum's dispersion. A defect's absorption can pull a cell's index below √ε∞.", "check_against_measurements": {"summary": "Against measurements on deposited films, at their measured densities, this method's mean error, and its root-mean-square error in a change, were: Young's modulus 15% high and 31% (9 cases, and 4 with no value); index 31% high and 76% (10 cases, and 7 with no value); dielectric constant κ 4% low and 23% (13 cases, and 1 with no value). Over amorphous materials of all sorts, they were 1% high and 2% for 50 bond lengths, and 1% high and 13% for 53 coordination numbers. The index did no better than predicting no change. No formation energy or thermal conductivity was compared.", "properties": {"Young's modulus": {"bar": "missed, with an error in a change of 31%, against a bar of 22% and 143% for predicting no change", "least_change_taken_as_resolved": "37%"}, "dielectric constant κ": {"bar": "missed, with an error in a change of 23%, against a bar of 15% and 40% for predicting no change", "least_change_taken_as_resolved": "27%"}, "mean bond length": {"bar": "missed, with an error in a change of 2.7% among films, against a bar of 2% and 22% for predicting no change", "least_change_taken_as_resolved": "4%"}, "mean coordination number": {"bar": "missed, with an error in a change of 13% (15% among films), against a bar of 10% and 69% for predicting no change", "least_change_taken_as_resolved": "17%"}}, "failed": {"refractive index": "an error in a change of 76%, against a bar of 3.5% and 18% for predicting no change"}}, "caution": "Some of these results are doubtful; see the notes after them.", "density_g_per_cm3": {"mean": 2.419, "standard_error": 0.0, "cells": 4}, "youngs_modulus_gpa": {"mean": 187.396, "standard_error": 9.976, "cells": 4}, "refractive_index": {"mean": 2.718, "standard_error": 0.159, "cells": 2}, "static_dielectric_constant": {"mean": 10.526, "standard_error": 0.434, "cells": 2}, "mean_coordination": {"mean": 3.94, "standard_error": 0.029, "cells": 4}, "mean_bond_length_angstrom": {"mean": 1.776, "standard_error": 0.005, "cells": 4}, "formation_energy_ev_per_atom": {"mean": -0.348, "standard_error": 0.02, "cells": 4}, "pressure_gpa": {"mean": 3.31, "standard_error": 0.567, "cells": 4}, "reuss_lower_bound_on_youngs_modulus_gpa": 178.231, "neighbours": {"B": {"B": {"number": 2.071, "median_distance_angstrom": 1.768}, "H": {"number": 0.349, "median_distance_angstrom": 1.201}, "N": {"number": 1.166, "median_distance_angstrom": 1.455}, "Si": {"number": 0.74, "median_distance_angstrom": 2.023}}, "H": {"B": {"number": 0.819, "median_distance_angstrom": 1.201}, "N": {"number": 0.097, "median_distance_angstrom": 1.021}, "Si": {"number": 0.208, "median_distance_angstrom": 1.481}}, "N": {"B": {"number": 1.743, "median_distance_angstrom": 1.455}, "H": {"number": 0.062, "median_distance_angstrom": 1.021}, "Si": {"number": 1.31, "median_distance_angstrom": 1.745}}, "Si": {"B": {"number": 1.25, "median_distance_angstrom": 2.023}, "H": {"number": 0.15, "median_distance_angstrom": 1.481}, "N": {"number": 1.48, "median_distance_angstrom": 1.745}, "Si": {"number": 1.34, "median_distance_angstrom": 2.346}}}, "notes_on_the_results": {"remarks": ["2 of the 6 melts ended with crystallites or stacked layers, and are left out.", "Cell 1 gave no response to a field. Its ε∞ was very uneven or far too large, as a level in the gap can make it, and is left out.", "Cell 4's response to a field is kept, but is doubtful. Its gap in r²SCAN is under 0.25 eV on the spectrum's finer mesh, and defect levels often inflate such a cell's ε∞, which here is 7.4.", "Where a cell's gap on that mesh is over 0.25 eV, ε∞ is 7.0.", "HSE06's highest filled and lowest empty levels at Γ, which may be a defect's, lie 0.87, 1.24, 0.74 eV apart in the cells. It puts the six levels on each side of the gap 0.53 eV further apart, on average, than r²SCAN does.", "The cells' own indices are 2.874, 2.556.", "These cells' mean spectrum absorbs at the index's wavelength (α is about 80,000 cm⁻¹), so that figure is the real part."]}, "run_times": ["melt and quenches on learned NEPs in LAMMPS, and an anneal on PET-MAD-S 1.6, 6 runs (113 to 115 atoms): 4,989 to 7,455 s each on 4 vCPUs (AMD EPYC).", "r²SCAN+rVV10 relaxation in VASP, 4 runs (113 to 115 atoms): 482 to 750 s each on 16 vCPUs (AMD EPYC).", "r²SCAN response to a field in VASP, 3 runs (113 atoms): 860 to 1,927 s each on 16 vCPUs (AMD EPYC).", "r²SCAN+rVV10 force constants in VASP, 3 runs (113 atoms): 434 to 975 s each on 16 vCPUs (AMD EPYC, Intel Xeon).", "r²SCAN+rVV10 elastic constants in VASP, 4 runs (113 to 115 atoms): 832 to 1,212 s each on 16 vCPUs (AMD EPYC).", "HSE06 levels in VASP, 3 runs (113 atoms): 85 to 120 s each on 16 vCPUs (AMD EPYC).", "r²SCAN optical spectrum in VASP, 3 runs (113 atoms): 278 to 470 s each on 16 vCPUs (AMD EPYC)."]}